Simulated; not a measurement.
{"formula": "Cs2CaZnAs2", "space_group": "Ibam", "property": "relaxed structure and formation energy", "method": {"name": "r²SCAN+rVV10", "program": "dft"}, "notes": ["A learned potential took the relaxation's first steps, and DFT finished it. No distortion of lower symmetry was looked for, except any that an order of spins or orbitals brings, so the crystal may be unstable against one.", "The hull is built from a list of measured and predicted phases of these elements, in the same method. Most of those were relaxed by a learned potential and then loosely by DFT, which in a few left the potential's cell as it was.", "The formation energy is relative to bcc Cs, fcc Ca, hcp Zn and grey As.", "Our list of phases has no other structure of this formula, so none was compared.", "The gap in r²SCAN+rVV10 is typically 20 to 30% too narrow, by our tests."], "structure": {"cell": {"a": 6.769, "b": 16.351, "c": 6.856}, "sites": [["Cs", "8j", 0.2363, 0.32, 0], ["Ca", "4a", 0, 0, 0.25], ["Zn", "4b", 0.5, 0, 0.25], ["As", "8j", 0.2188, 0.5829, 0]], "relaxed_in": "r²SCAN+rVV10", "before_relaxation": {"source": "a calculated one from the Alexandria database", "space_group": "Ibam", "cell": {"a": 6.862, "b": 16.921, "c": 6.979}, "sites": [["Cs", "8j", 0.232, 0.3245, 0], ["Ca", "4a", 0, 0, 0.25], ["Zn", "4b", 0.5, 0, 0.25], ["As", "8j", 0.2205, 0.5813, 0]]}}, "values": {"formation_energy_eV_per_atom": -0.803, "energy_above_hull_meV_per_atom": 31, "cohesive_energy_eV_per_atom": 2.73, "band_gap_eV": 1.21, "gap_is_direct": false, "least_direct_gap_eV": 1.5, "density_g_per_cm3": 4.56, "volume_Å3_per_atom": 31.62, "magnetic_order": "none", "dimensions_of_bonding": 3, "is_polar": false, "nearest_neighbours_Å": {"Zn–As": 2.64, "Ca–As": 2.9, "Cs–As": 3.47}, "neighbours": {"Cs": "5 As at 3.47 to 4.02 Å, 2 Zn at 3.76 Å and 2 Ca at 3.85 Å [1 more As at 4.30 Å]", "Ca": "4 As at 2.90 Å and 2 Zn at 3.38 Å [CaAs₄ tetrahedron, angles 98 to 124°]", "Zn": "4 As at 2.64 Å and 2 Ca at 3.38 Å [ZnAs₄ tetrahedron, angles 99 to 118°]", "As": "2 Zn at 2.64 Å, 2 Ca at 2.90 Å and 5 Cs at 3.47 to 4.02 Å"}, "shortest_distances_of_other_pairs_Å": {"Ca–Ca": 3.43, "Zn–Zn": 3.43}, "lowest_mixture_of_other_formulas": [{"formula": "Cs4ZnAs2", "space_group": "R-3m", "share_of_atoms": 0.583, "formation_energy_eV_per_atom": -0.598, "structure_is_by_analogy": true}, {"formula": "Ca2ZnAs2", "space_group": "Cmc2_1", "share_of_atoms": 0.417, "formation_energy_eV_per_atom": -1.164, "structure_is_by_analogy": true}], "energy_above_that_mixture_meV_per_atom": 31}, "notes_on_the_results": {"notes": ["Through its 4 As, Ca shares edges with 2 Ca and 2 Zn, and corners with 4 Zn. Through its 4 As, Zn shares edges with 2 Ca and 2 Zn, and corners with 4 Ca. That count leaves out Cs.", "The strongest bonds, judged by their lengths, form a three-dimensional network, which would be layers without the Cs–As bonds of 3.89 Å or more.", "No moments survive from a start with parallel spins.", "The band gap is indirect, from a point near k = (0.47, 0, 0.14) to Γ. The least direct gap lies at Γ. Here k is in the reciprocal axes of the conventional cell."], "on_the_method": {"known_error": "On compounds with a large volume per atom in our tests, it missed measured formation enthalpies by 0.06 eV per atom and volumes by 1.7% on average. Its competing phases and elements may have used any of our builds. Put on one zero, their energies agreed within 0.13 meV per atom in nine of ten, but about one magnetic run in fifty ended in another state."}}, "run_times": {"relaxation_and_ground_state": ["The learned potential PET-MAD, first guess at the structure, which DFT may not use (12 atoms): 10 s on 4 vCPUs (AMD EPYC).", "r²SCAN+rVV10 single point, 2 runs (12 atoms): 21 s (32 k-points, spin-polarised) and 23 s (120 k-points) on 4 vCPUs (Intel Xeon).", "r²SCAN+rVV10 relaxation (12 atoms, 32 k-points, 5 steps): 9 s on 16 vCPUs (Intel Xeon).", "r²SCAN+rVV10 single point with band energies (12 atoms, 32 k-points, bands at 61 k-points): 15 s on 16 vCPUs (Intel Xeon).", "r²SCAN+rVV10 single point with band energies (12 atoms, 32 k-points, bands at 14 k-points): 16 s on 4 vCPUs (Intel Xeon).", "Together these used 11 vCPU-minutes."]}}